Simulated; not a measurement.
{"property": "migration barrier of a dopant or an impurity", "host": "NiSi2", "host_structure": "fluorite-type", "guest": "Ti", "defect": "Ti on a site of Ni, paired with a vacancy of Ni", "definition": "The highest point of the lowest path that was found on which the guest can travel without end in at least one direction, counted from the defect's lowest form (a form is a relaxed local minimum). As for diffusion in equilibrium, the path needn't pass through that form, though a guest that starts there has to get out of it first. Only paths on which the vacancy stays within 5.3 Å of the guest's site count, so the path has any way that the vacancy needs round the guest as well as their exchange. At most one host atom may be on a site of another element, and it has to stay near the guest. It leaves out the energy to form the vacancy.", "method": "Plane-wave PAW DFT in our DFT code, on the host's r²SCAN lattice, with the supercell fixed and all atoms free. Forms were relaxed from many starts and joined by climbing-image elastic bands, in r²SCAN at 420 eV, in 96 sites with 2×2×2 k-points. In all it took 41 relaxations and 48 bands in r²SCAN. r²SCAN's barrier is from single points on the deciding structures, at 520 eV with 4×4×4 k-points. It has no spin polarisation. There is no zero-point, thermal, spin–orbit or added dispersion term.", "known_errors": "r²SCAN missed 10 measured activation energies of solutes in Cu and Al by 0.23 eV on average (at worst 0.56 too low). No other host was checked. The search can miss a lower form or path. A second one, with other random starts and twice the effort, moved 3 of 97 barriers by over 0.1 eV. VASP, on the same structures, came within 0.02 eV of 18 r²SCAN barriers of closed-shell defects in hosts with a gap, on average, and 0.11 at worst.", "doubts": ["Some of these results are doubtful; see the notes after them."], "migration_barrier_eV": {"r2SCAN": 2.87}, "r2SCAN_barrier_is_for_travel": "at least along [1 0 1], by a path that became the lowest only with the final single points", "highest_hop_in_which_the_guest_moves": {"top_over_the_lowest_form_eV": {"r2SCAN": 2.62}, "top_over_its_own_lower_end_in_r2SCAN_as_relaxed_eV": 2.49}, "directions": {"about": "These are r²SCAN's as relaxed, and those by extent count from form A. Directions and planes are in the conventional cell, and stand for their equivalents, which together may span more dimensions than one path does. All but the lowest had a lighter search, and so are upper bounds.", "r2SCAN_barriers_by_extent_of_travel_eV": {"in all three dimensions": 2.9}}, "path": {"about": "Structures and energies here are r²SCAN's as relaxed, before the final single points, and energies count from form A. A letter stands for all of a form's copies by symmetry, and a hop may be taken either way. Up to five of the lowest forms are listed, with those on the path. Other atoms than those named may lie well off their sites.", "forms": {"A": {"r2SCAN_energy_eV": 0.0, "is": "Ti between the sites, which leaves two sites empty, 3.8 Å apart. Nearest to the guest are 8 Si at 2.43 to 2.49 Å and at least 4 Ni at 2.77 to 2.78 Å."}, "B": {"r2SCAN_energy_eV": -0.06, "is": "Ti 0.9 Å from a site of Ni, with a site of Si empty 2.3 Å from its own, and a host atom on another element's site. Nearest to the guest are 3 Si at 2.42 to 2.43 Å, 3 Si at 2.66 to 2.67 Å and 2 Si at 2.97 to 3.00 Å."}, "C": {"r2SCAN_energy_eV": -0.05, "is": "Ti between the sites, which leaves two sites empty, 3.8 Å apart. Nearest to the guest are 8 Si at 2.43 to 2.56 Å and 5 Ni at 2.77 to 2.79 Å."}, "D": {"r2SCAN_energy_eV": 0.15, "is": "Ti between the sites, which leaves two sites empty, 2.3 Å apart, and a host atom on another element's site. Nearest to the guest are 8 Si at 2.45 to 2.55 Å and at least 4 Ni at 2.76 to 2.82 Å."}, "E": {"r2SCAN_energy_eV": 0.28, "is": "Ti on a site of Ni, with a site of Ni empty 3.8 Å from its own. Nearest to the guest are 8 Si at 2.47 to 2.53 Å."}, "F": {"r2SCAN_energy_eV": 2.51, "is": "Ti on a site of Ni, with a site of Ni empty 3.8 Å from its own. Nearest to the guest are 8 Si at 2.46 to 2.54 Å and 1 Ni at 2.72 Å."}}, "hops": [{"hop": 1, "between": ["E", "B"], "largest_moves": "Si by 1.9 Å and Ti by 0.7 Å", "r2SCAN_energies_along_it_eV": [0.28, 0.32, 0.48, 0.42, 0.04, -0.06]}, {"hop": 2, "between": ["A", "E"], "largest_moves": "Ti by 2.5 Å", "r2SCAN_energies_along_it_eV": [0.0, 0.29, 1.62, 2.49, 1.63, 0.79, 0.34, 0.27]}, {"hop": 3, "between": ["E", "F"], "largest_moves": "Ni by 2.8 Å", "r2SCAN_energies_along_it_eV": [0.28, 0.46, 1.89, 2.91, 2.61, 2.52, 2.52, 2.55, 2.51], "is_the_highest": true}, {"hop": 4, "between": ["F", "E"], "largest_moves": "Ni by 2.3 Å", "r2SCAN_energies_along_it_eV": [2.51, 2.67, 2.91, 2.61, 1.56, 0.73, 0.33, 0.28]}], "a_sequence_of_hops_that_repeats": [1, 2, 2, 3, 4, 1], "at_the_highest_saddle": "Nearest to the guest are 8 Si at 2.46 to 2.53 Å and 1 Ni at 2.74 Å."}, "r2SCAN_as_relaxed_by_sites_in_the_supercell_eV": {"96": 2.96}, "structures": {"about": "The cells are the host's r²SCAN ones. The atoms are those within 4.5 Å of the guest, in Å from it, as r²SCAN relaxed them. The saddle needn't lie beside the lowest form.", "space_group": "Fm-3m (225)", "conventional_cell_ang": [[5.386, 0.0, 0.0], [0.0, 5.386, 0.0], [0.0, 0.0, 5.386]], "supercell_ang": [[0.0, 0.0, 10.772], [10.772, 0.0, 0.0], [0.0, 10.772, 0.0]], "lowest_form": ["Ti 0.00 0.00 0.00", "Si 1.41 -1.41 -1.39", "Si 1.42 -1.41 1.39", "Si -1.44 -1.41 -1.40", "Si -1.44 -1.41 1.40", "Si 1.41 1.44 -1.40", "Si 1.41 1.44 1.40", "Si -1.45 1.45 1.42", "Si -1.45 1.45 -1.42", "Ni -0.04 0.04 2.77", "Ni -0.04 0.04 -2.77", "Ni -0.05 2.78 0.00", "Ni -2.78 0.05 0.00", "Si 1.24 -3.91 1.30", "Si 1.24 -3.92 -1.30", "Si 3.92 -1.24 -1.30", "Si 3.92 -1.24 1.30", "Si -1.33 -3.93 1.28", "Si -1.33 -3.93 -1.28", "Si 3.93 1.33 -1.28", "Si 3.93 1.33 1.28", "Si 1.32 -1.32 4.05", "Si 1.32 -1.32 -4.05", "Si -1.40 -1.31 4.05", "Si -1.40 -1.31 -4.05", "Si 1.32 1.40 -4.05", "Si 1.32 1.40 4.05"], "highest_saddle": ["Ti 0.00 0.00 0.00", "Si 1.01 -1.66 -1.50", "Si 1.31 1.70 -1.19", "Si 1.26 -1.38 1.61", "Si -1.56 1.43 -1.29", "Si 1.39 1.39 1.52", "Si -1.59 1.34 1.42", "Si -1.50 -1.53 -1.33", "Si -1.52 -1.40 1.45", "Ni 2.52 -0.15 -1.06", "Ni 2.54 -2.65 0.05", "Ni -0.15 2.66 -2.75", "Ni -0.13 2.66 2.76", "Ni -2.85 -0.06 -2.60", "Ni -0.15 -2.79 2.82", "Ni 2.62 -0.06 2.98", "Ni -2.93 2.74 0.06", "Ni -2.89 -2.79 0.08", "Ni -2.90 -0.04 2.83", "Ni -0.24 -2.96 -2.78", "Si 3.83 1.35 1.48", "Si 1.21 -1.38 -3.93", "Si 1.29 1.27 -3.96", "Si 3.91 1.57 -1.16", "Si 1.19 4.01 -1.26", "Si 3.87 -1.36 1.51", "Si 1.29 3.98 1.40", "Si -1.49 3.98 -1.31", "Si 1.19 -4.10 -1.28", "Si -1.53 1.29 -3.98", "Si 1.20 -4.06 1.41", "Si -1.53 -1.43 -3.98", "Si -1.51 3.99 1.42"]}, "notes_on_the_results": {"doubts": ["In r²SCAN the search met a form with two or more host atoms on other elements' sites, 1.3 eV under the path's top. It doesn't follow such forms, and a path through them could be lower.", "The r²SCAN search in 96 sites also met a path whose top is at only about 2.2 eV. It isn't counted, since it has a dip that relaxes to a form in which the empty site is further from the guest, or the host further rearranged. The real barrier could be that low."]}, "warnings_in_any_run_including_those_set_aside": {"cutoff_below_recommended": "The cutoff of 420 eV is below the recommended 500 eV.", "neb_electronic_states": "The barrier may be based on energies from two different electronic states.", "neb_end_point": "The first end point is at least 0.005 eV higher than another geometry on the same side of the energy maximum, so the barrier from this end point is underestimated."}, "run_times": ["a stretch of the search, which is many r²SCAN relaxations and elastic bands, in our DFT code, 5 runs (95 atoms): 1,446 to 6,472 s each on 16 vCPUs (AMD EPYC).", "r²SCAN single point, at the higher cutoff and on the finer mesh, in our DFT code, 6 runs (95 atoms): 185 to 239 s each on 16 vCPUs (AMD EPYC)."]}